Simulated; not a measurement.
{"formula": "PrV2O6(IO3)", "space_group": "Pbcm", "property": "orbital make-up of the electronic states", "method": {"name": "r²SCAN, with Löwdin's projections of the states", "program": "our DFT code", "known_error": "In our tests on 61 crystals, our DFT code and VASP agreed within 0.05 eV on a centre and 1 point on a share nine times in ten, but another choice of orbitals often changes a share by 10 to 60% of itself, and typically moves a centre by 0.1 eV, or by 0.3 for an early metal's d and 0.7 for a metal's p."}, "notes": ["Our DFT code projects the states on free atoms' orbitals, made orthogonal by Löwdin's method, and our own script averages over energy, so counts and shares are approximate.", "A shell's centre is the mean energy of the middle 80% of its filled states, over all its element's atoms, and its marks are the means around their 10% and 90% points. Its count includes its share of the bonds, so a formally empty shell has one too.", "What a shell has below the lowest energy that is counted, as in the 2s bands of N, O and F, is left out, so its count can be short.", "Energies are from the valence-band top, and states are counted down to −12 eV. A shell may have gaps between its marks, so its centre is a mean and needn't be a level. Weight in a distant band can pull a mark far out, and the centre too.", "The shares of the highest filled and the lowest empty state are means over any states that are degenerate with them. Those within 0.3 eV can differ, since a flatter band nearby can outweigh that state.", "The rest of the states lies in shells that aren't named, such as most elements' outer s, or in no orbital, as between the atoms. Most metals' empty p shells aren't projected on, so their neighbours' counts and shares take in part of that weight.", "The d shell of Pr is wide enough to take in part of the neighbours' states, so its weight in the filled states can be too high.", "These states are calculated without spin–orbit coupling, which would split I 5p.", "The remaining notes are on the crystal's structure and ground state.", "Pr is calculated as trivalent, with its 4f electrons held in the core, so their moment and levels are left out. Its PAW file is pslibrary's, regenerated with an added f projector that was set by agreement with VASP.", "Pr's filled 4f level can really lie above the anions' bands, and narrow the gap greatly.", "The gap in r²SCAN is usually too narrow, unless a real 4f level lies inside it.", "The ground state's values with spin–orbit coupling are our DFT code's without it, plus the changes that VASP finds in r²SCAN, since our DFT code can't add it with our PAW files that hold 4f electrons in the core."], "values": {"filled_shells": {"Pr 5d": {"electrons_per_atom": 1.1, "centre_eV": -2.91, "lower_mark_eV": -5.3, "upper_mark_eV": -1.1}, "V 3d": {"electrons_per_atom": 2.9, "centre_eV": -3.15, "lower_mark_eV": -4.7, "upper_mark_eV": -1.5}, "I 5p": {"electrons_per_atom": 2.2, "centre_eV": -4.9, "lower_mark_eV": -6.4, "upper_mark_eV": -1.8}, "O 2p": {"electrons_per_atom": 4.8, "centre_eV": -2.13, "lower_mark_eV": -4.7, "upper_mark_eV": -0.5}}, "shares_within_0.3_eV_of_the_valence_band_top_percent": {"O 2p": 85, "I 5p": 4, "V 3d": 3, "the rest": 7}, "shares_within_0.3_eV_of_the_conduction_band_bottom_percent": {"V 3d": 75, "O 2p": 17, "I 5p": 2, "Pr 5d": 2, "the rest": 3}, "shares_of_the_highest_filled_state_percent": {"O 2p": 84, "I 5p": 5, "V 3d": 4, "the rest": 7}, "shares_of_the_lowest_empty_state_percent": {"V 3d": 77, "O 2p": 15, "I 5p": 2, "Pr 5d": 2, "the rest": 3}}, "structure": {"cell": {"a": 7.063, "b": 14.537, "c": 7.247}, "sites": [["Pr", "4d", 0.149, 0.0481, 0.25], ["V", "4c", 0.4667, 0.25, 0], ["V", "4d", 0.181, 0.7716, 0.25], ["I", "4d", 0.2969, 0.4438, 0.25], ["O", "4c", 0.7402, 0.25, 0], ["O", "4d", 0.0114, 0.695, 0.25], ["O", "4d", 0.0843, 0.8746, 0.25], ["O", "4d", 0.4668, 0.7782, 0.25], ["O", "4d", 0.4763, 0.9982, 0.25], ["O", "8e", 0.1746, 0.51, 0.0712], ["O", "8e", 0.3337, 0.1587, 0.0435]], "relaxed_in": "r²SCAN", "starting_structure": "a measured one from the Crystallography Open Database"}, "ground_state": {"method": "r²SCAN", "program": "our DFT code", "energy_above_hull_meV_per_atom": 0, "magnetic_order_without_4f_moments": "none"}, "run_times": {"this_property": ["Our DFT code, r²SCAN single point with density of states (52 atoms, 48 k-points, 256-point k-mesh for the density of states): 1.9 min on 16 vCPUs (AMD EPYC)."]}}